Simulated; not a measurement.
{"formula": "TaMo5", "space_group": "C2/m", "property": "surface energy and work function", "of": {"face": "(0 0 1)", "terminations": ["Mo, with Mo at 0.98 Å, Mo at 1.96 Å, Mo at 2.97 Å and Ta at 3.99 Å beneath it as cut", "Mo, with Ta at 1.02 Å beneath it as cut"]}, "method": {"name": "r²SCAN on a slab", "program": "dft", "known_error": "In our r²SCAN tests, work functions were 0.2 eV too low on average and up to 0.7 (37 faces of 16 crystals), and five elements' mean surface energies within 21% of measurement; compounds' are untested."}, "notes": ["The surface stress is rough: in our test on one face of a metal, it went from 0.8 to 1.9 N/m with the mesh and the thickness.", "The cut breaks 44.0 Mo–Mo (2.73 to 3.21 Å) and 18.8 Ta–Mo (2.77 to 3.17 Å) bonds per nm², for the two new faces together.", "The slab's two sides differ, so its energy and stress are their means, and any pair of numbers is in the order of the terminations.", "The slab is bare and stoichiometric. A learned potential (PET-OMat) chose its cut and starting positions, from which r²SCAN relaxed it, with its middle held. A reconstruction may have been missed, and no other thickness was tried.", "The values leave out spin–orbit coupling."], "values": {"mean_surface_energy_J_per_m2": 3.42, "work_function_eV": [3.88, 3.92], "mean_tensile_surface_stress_averaged_over_directions_N_per_m": 3.0, "outer_atoms_move_out_from_slab_middle_A": [{"Mo": -0.18}, {"Mo": -0.23}]}, "structure": {"cell": {"a": 10.034, "b": 3.172, "c": 6.347, "beta": 108.4}, "sites": [["Ta", "2a", 0, 0, 0], ["Mo", "2c", 0, 0, 0.5], ["Mo", "4i", 0.3309, 0, 0.6626], ["Mo", "4i", 0.3319, 0, 0.1691]], "relaxed_in": "r²SCAN", "starting_structure": "a calculated one from the Alexandria database", "slab": {"atoms": 18, "thickness_A": 18.1, "surface_cell": {"a": 3.17, "b": 5.26, "gamma": 107.5}}}, "ground_state": {"method": "r²SCAN", "program": "dft", "energy_above_hull_meV_per_atom": 2, "magnetic_order": "none"}, "notes_on_the_results": {"notes": ["Another cut of this face gives 3.35 J/m², as the mean of its two sides."]}, "run_times": {"this_property": ["The learned potential PET-OMat, first guess at the structure, which DFT may not use (6 atoms): 9 s on 4 vCPUs (AMD EPYC).", "The learned potential PET-OMat, screening and relaxations of candidate slabs, 3 runs (at most 112 atoms): from 24 s (1 face) to 2.5 min (14 faces) on 16 vCPUs, summing to 3.4 min.", "r²SCAN relaxation in a fixed cell, 3 runs (18 atoms, cell with vacuum): from 28 s (72 k-points, 7 steps) to 57 s (72 k-points, 6 steps) on 16 vCPUs (AMD EPYC), summing to 2.2 min.", "r²SCAN single point, 4 runs: from 17 s (18 atoms, 162 k-points, cell with vacuum) to 65 s (18 atoms, 144 k-points, cell with vacuum) on 16 vCPUs (AMD EPYC), summing to 2.5 min.", "r²SCAN single point, 2 runs: 22 s (6 atoms, 2,160 k-points) and 65 s (18 atoms, 198 k-points, cell with vacuum) on 16 vCPUs (AMD EPYC).", "r²SCAN single point (6 atoms, 2,178 k-points): 78 s on 4 vCPUs (Intel Xeon Platinum 8488C).", "r²SCAN relaxation in a fixed cell (18 atoms, 84 k-points, cell with vacuum, 5 steps): 3.0 min on 4 vCPUs (Intel Xeon 6975P-C).", "Together these used 2.8 vCPU-hours.", "These runs were for 4 cuts of its faces together."]}}